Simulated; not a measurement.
{"formula": "Ba6RhPt2", "space_group": "Pnnm", "property": "orbital make-up of the electronic states", "method": {"name": "r²SCAN, with Löwdin's projections of the states", "program": "our DFT code", "known_error": "In our tests on 61 crystals, our DFT code and VASP agreed within 0.05 eV on a centre and 1 point on a share nine times in ten, but another choice of orbitals often changes a share by 10 to 60% of itself, and typically moves a centre by 0.1 eV, or by 0.3 for an early metal's d and 0.7 for a metal's p."}, "notes": ["Our DFT code projects the states on free atoms' orbitals, made orthogonal by Löwdin's method, and our own script averages over energy, so counts and shares are approximate.", "A shell's centre is the mean energy of the middle 80% of its filled states, over all its element's atoms, and its marks are the means around their 10% and 90% points. Its count includes its share of the bonds, so a formally empty shell has one too.", "Energies are from the Fermi level, and states are counted down to −12 eV, or −17 for Ba 5p. A shell may have gaps between its marks, so its centre is a mean and needn't be a level. Weight in a distant band can pull a mark far out, and the centre too.", "Densities of states are of both spins, and are converged to about 5%, except beside narrow peaks and in dips. Those at the Fermi level are averaged over about 0.1 eV, so beside a steep edge they take in its tail.", "The rest of the states lies in shells that aren't named, such as most elements' outer s, or in no orbital, as between the atoms. Most metals' empty p shells aren't projected on, so their neighbours' counts and shares take in part of that weight.", "The empty d shell of Ba is projected on for the shares, and not for the counts.", "The d shell of Ba is wide enough to take in part of the neighbours' states, so its weight at the Fermi level can be too high.", "These states are calculated without spin–orbit coupling, which would split Ba 5p and Pt 5d."], "structure": {"cell": {"a": 7.475, "b": 7.839, "c": 13.291}, "sites": [["Ba", "4g", 0.212, 0.3268, 0], ["Ba", "8h", 0.2365, 0.833, 0.1643], ["Rh", "2a", 0, 0, 0], ["Pt", "4f", 0, 0.5, 0.1788]], "relaxed_in": "r²SCAN", "starting_structure": "a calculated one from the Alexandria database"}, "values": {"filled_shells": {"Ba 5p": {"electrons_per_atom": 6.0, "centre_eV": -13.93, "lower_mark_eV": -14.2, "upper_mark_eV": -13.7}, "Rh 4d": {"electrons_per_atom": 9.1, "centre_eV": -1.55, "lower_mark_eV": -1.7, "upper_mark_eV": -1.4}, "Pt 5d": {"electrons_per_atom": 9.5, "centre_eV": -2.74, "lower_mark_eV": -2.9, "upper_mark_eV": -2.5}}, "states_at_the_fermi_level_per_eV_per_atom": 0.6, "mean_states_per_eV_per_atom_in_ranges_from_the_fermi_level": {"−1.5 to 0 eV": 0.78, "−0.3 to 0 eV": 0.82, "0 to 0.3 eV": 0.47, "0 to 1.5 eV": 0.9}, "shares_at_the_fermi_level_percent": {"Ba 5d": 65, "Rh 4d": 2, "Pt 5d": 1, "the rest": 32}, "states_at_the_fermi_level_per_eV_per_atom_of_its_element": {"Ba 5d": 0.58, "Rh 4d": 0.098, "Pt 5d": 0.039}}, "ground_state": {"method": "r²SCAN", "program": "our DFT code", "energy_above_hull_meV_per_atom": 15, "magnetic_order": "none"}, "notes_on_the_results": {"notes": ["Within 1.5 eV of the Fermi level the density of states, per eV and atom and averaged over about 0.1 eV, is highest (2.66) at −1.40 eV. It stays above half of that from −1.73 to −1.27 eV, which reaches beyond those 1.5 eV. Unaveraged, it is under 0.002, as in a gap or a very light band, from about −1.17 to −0.92 eV."]}, "run_times": {"this_property": ["Our DFT code, r²SCAN single point with density of states, 2 runs (18 atoms, 75 k-points, 405-point k-mesh for the density of states): 76 to 84 s each on 16 vCPUs (AMD EPYC).", "Of these, the runs added for the analysis of the shells (methods run: r²SCAN) used 22 vCPU-minutes.", "Of these, the runs added for the analysis of the Fermi level (methods run: r²SCAN) used 20 vCPU-minutes.", "A calculation may also rest on runs that weren't added for it."]}}